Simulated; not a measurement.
{"formula": "Sr2Cu2Al", "space_group": "C2/c", "property": "Bader charges", "method": {"name": "r²SCAN, with Bader's analysis of the density", "program": "our DFT code", "known_error": "In our tests on over 100 crystals, our DFT code's and VASP's mean charges of an element differed by 0.01 e in the median, and by about 0.3 e at most, in perchlorates, where our DFT code's match a calculation with all the electrons."}, "notes": ["A Bader charge is not an oxidation state: in a salt it's usually smaller, and in an alloy it also counts how the atoms share the space.", "Our own script averages the atoms' charges, and gives any maximum of the density on a bond between two like atoms of a non-metal or metalloid to those atoms.", "Electrons between the atoms, as in an electride, count as an atom's unless the density has a maximum there."], "caution": "The crystal's structure or ground state is in some doubt; see the notes after the results.", "values": {"mean_charges_e": {"Sr": 1.27, "Cu": -1.35, "Al": 0.16}, "mean_basin_volumes_Å3": {"Sr": 21.7, "Cu": 28.4, "Al": 24.2}}, "structure": {"cell": {"a": 10.353, "b": 6.039, "c": 8.15, "beta": 102.09}, "sites": [["Sr", "8f", 0.1561, 0.1146, 0.1562], ["Cu", "8f", 0.1058, 0.393, 0.5015], ["Al", "4e", 0, 0.623, 0.25]], "relaxed_in": "r²SCAN", "starting_structure": "a calculated one from the Alexandria database"}, "ground_state": {"method": "r²SCAN", "program": "our DFT code", "energy_above_hull_meV_per_atom": 70, "magnetic_order": "none"}, "notes_on_the_results": {"notes": ["The remaining notes are on the crystal's structure and ground state.", "Another structure of this formula, one from Alexandria in space group R-3m, lies 49 meV per atom below the crystal."]}, "run_times": {"this_property": ["Our DFT code, r²SCAN single point with Bader charges (10 atoms, 384 k-points): 20 s on 16 vCPUs (Intel Xeon)."]}}